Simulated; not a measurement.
{"material": "amorphous Hf₀.₉Ti₀.₁O₂ on Ga₂AsSb", "family": "amorphous insulators on silicon, germanium and other cubic channels", "design": {"channel": "Ga2AsSb", "host": "Hf", "guest": "Ti", "share": 0.1, "nitrogen": 0}, "what": "band alignment of amorphous Hf₀.₉Ti₀.₁O₂ and Ga₂AsSb(001), as the mean of 10 stacks", "method": "A stack is periodic, with two abrupt interfaces on Ga₂AsSb(001), and has no native oxide, interlayer, hydrogen or fixed charge. Both of the channel's faces end in Ga. The insulator has just enough extra anions to take the electrons of the faces' cut bonds. The channel is an unstrained, ordered cell of eight atoms, and not a random alloy. The insulator was melted and quenched between the faces by the learned potential PET-MAD, with every mass set to 25 u, under restraints that keep the channel whole, its back bonds free of anions, the anions apart and the film unpolarised. Then r²SCAN relaxed it for up to about eight steps at one k-point, with the channel's inner planes held, and lined up the two sides by the potentials at their atoms. The insulator's edges are medians over 6 cells of the glass alone, which PET-MAD quenched and r²SCAN relaxed. They are from PBE0 with 1/ε∞ of exact exchange, in one snapshot of PET-MAD's zero-point and 300 K vibrations. The channel's edges are HSE06's at r²SCAN's lattice, with the valence edge raised as spin–orbit coupling raises r²SCAN's. The code is our DFT code, but for the channel's lattice and spin–orbit shift and the glass's ε∞, which are VASP's. The optical permittivity is from r²SCAN in VASP.", "check_against_measurements": {"summary": "This method failed its check, against internal photoemission from one group on 12 channels and photoemission from seven groups on silicon. Between channels, a change in the insulator's conduction edge over the channel's valence edge was 0.68 eV off (root mean square), where 0.5 was allowed and predicting no change gives 0.70. A change of insulator was 0.69 eV off for electrons, against 0.64, and 0.87 for holes, against 0.92. Without silica, both were about twice as far off as predicting no change. Against internal photoemission, the conduction edges of insulators other than silica lay 0.5 eV too low on silicon, on average, and 0.5 eV too high on germanium. Barriers for holes were 0.7 eV too high on average, and Al₂O₃'s and HfO₂'s on silicon 0.9 to 2.3 eV too high. Nine of the alloy channels weren't compared, SiGe among them. The channel's gap, which the barrier for electrons subtracts, is unchecked, as are the density, the permittivity and the bonds.", "properties": {}}, "caveats": ["The potential feels no long-range field, and it sets where the ions near the interface end up, and so the interface's dipole. Melting eight pairs again in r²SCAN moved their mean barriers by up to 0.7 eV, and the standard errors leave that out.", "A stack has a gap if r²SCAN gives it over 0.3 eV at its one k-point. The others are averaged in, and the mean is unsound if they are the majority.", "By our own rule, a cell is partly crystallised if its cations' strongest Bragg peak is over half a perfect crystal's. Glassy ones have 0.15 to 0.4 of it, and some lie between.", "The hybrid's gaps of these glasses can miss those of real films by about 2 eV either way. Silica's is 9.9 eV against a measured 8.9 (Afanas'ev and Stesmans, 2000)."], "percent_of_stacks_with_a_gap": 100.0, "channel_gap_ev": 0.405, "values": {"electron_barrier_ev": 2.221, "hole_barrier_ev": 3.198, "insulator_gap_ev": 5.824, "density_g_cm3": 8.658, "optical_permittivity": 4.245}, "standard_errors_of_sampling": {"electron_barrier_ev": 0.124, "hole_barrier_ev": 0.058, "insulator_gap_ev": 0.109, "density_g_cm3": 0.12, "optical_permittivity": 0.05}, "standard_deviation_between_stacks_ev": 0.16, "with_the_glass_edges_from": {"r2scan": {"electron_barrier_ev": 1.253, "hole_barrier_ev": 2.37}, "hse06": {"electron_barrier_ev": 1.826, "hole_barrier_ev": 3.064}, "dielectric_dependent_pbe0_at_rest": {"electron_barrier_ev": 2.168, "hole_barrier_ev": 3.375}}, "partly_crystallised_but_counted_with_the_rest": {"stacks": "0 of 10", "cells_of_the_glass": "0 of 6"}, "definitions": "The barrier for holes is the channel's valence edge less the insulator's, and that for electrons is the insulator's conduction edge less the channel's. By our own rule, the glass's valence edge passes over one filled level for every 20 anions, which in oxides usually puts it 0.2 to 0.7 eV under the highest, and with nitrogen can put it further. Its conduction edge passes over up to as many empty levels that are spread over fewer than ten atoms.", "run_times": ["r²SCAN and HSE06 on the channel's crystal in our DFT code (8 atoms): 91 s on 16 vCPUs (AMD EPYC).", "melt, quench and vibrations of the glass with PET-MAD, 6 runs (99 atoms): 1,401 to 1,451 s each on 4 vCPUs (AMD EPYC).", "r²SCAN relaxation of the glass in our DFT code, 6 runs (99 atoms): 182 to 562 s each on 16 vCPUs (AMD EPYC).", "levels of the glass in our DFT code, once with HSE06 and twice with dielectric-dependent PBE0, 6 runs (99 atoms): 435 to 839 s each on 16 vCPUs (AMD EPYC, Intel Xeon).", "melt and quench of the insulator on the channel with PET-MAD, 10 runs (241 atoms): 654 to 1,699 s each on 16 vCPUs (AMD EPYC, Intel Xeon).", "r²SCAN relaxation of the stack in our DFT code, 10 runs (241 atoms): 310 to 653 s each on 16 vCPUs (AMD EPYC, Intel Xeon)."]}